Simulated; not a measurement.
{"formula": "FePt", "space_group": "P4/mmm", "property": "relaxed structure and ground state", "method": {"name": "RPBE", "program": "dft", "in_general": "The crystal is relaxed with density functional theory in a plane-wave PAW code, using RPBE, a GGA functional, with spin. DFT starts from a learned potential's guess (PET-MAD or PET-OMat) where that lies near the starting structure, and from the starting structure too where the guess goes far. A few collinear magnetic orders are tried wherever a moment survives, and the relaxation keeps the starting symmetry unless such an order lowers it. All this is at 0 K, for perfectly ordered crystals, without zero-point energy, spin–orbit coupling, a Hubbard U or long-range dispersion forces."}, "values": {"volume_Å3_per_atom": 14.38, "density_g_per_cm3": 14.49, "formation_energy_eV_per_atom": -0.263, "band_gap_eV": 0.0, "magnetic_order": "ferromagnetic", "net_spin_moment_μB_per_formula_unit": 3.38, "largest_atomic_spin_moment_μB": 3.07}, "structure": {"cell": {"a": 2.754, "c": 3.792}, "sites": [["Fe", "1a", 0, 0, 0], ["Pt", "1d", 0.5, 0.5, 0.5]], "relaxed_in": "RPBE", "starting_structure": "a measured one from the Crystallography Open Database", "before_relaxation": {"space_group": "P4/mmm", "cell": {"a": 2.722, "c": 3.7}, "sites": [["Fe", "1a", 0, 0, 0], ["Pt", "1d", 0.5, 0.5, 0.5]]}}, "measured": ["Measured at an unlisted temperature: a = 2.722 Å and c = 3.700 Å (Yuasa et al., Journal of the Physical Society of Japan 63, 3129, 1994; COD 1540807). The relaxed volume is 4.9% larger."], "notes_on_the_results": {"notes": ["Relaxed FePt: space group P4/mmm, 2 atoms in the primitive cell, 14.38 Å³ per atom, 14.49 g/cm³", "Neighbours: Fe has 8 Pt at 2.72 Å and 4 Fe at 2.75 Å [cuboctahedron]. Pt has 8 Fe at 2.72 Å and 4 Pt at 2.75 Å [cuboctahedron].", "Formation energy: −0.263 eV per atom, from ferromagnetic bcc Fe (space group Im-3m) and fcc Pt (space group Fm-3m).", "Magnetism: ferromagnetic, with a net moment of 3.38 μB per formula unit (μ₀M = 1.368 T). The moments within atomic spheres, whose radii are about 0.4 of each atom's shortest bond and so grow with it, are Fe 3.07, Pt 0.38 μB.", "This is the lowest state found from ten collinear starts. On the structure relaxed from parallel spins, rougher runs with fewer k-points give the states these energies in meV per Fe, by the share of Fe–Fe pairs that are opposed: parallel, 0; none at 2.75 Å, half at 3.79 Å and none at 3.89 Å, +10.6; none at 2.75 Å, all at 3.79 Å and none at 3.89 Å, +14.0; half at 2.75 Å, none at 3.79 Å and all at 3.89 Å, +36; all at 2.75 Å, all at 3.79 Å and none at 3.89 Å, +73. With each relaxed and with the full k-points, the best other state lies 8.1 meV per Fe higher. The list leaves out further states, from +117 up.", "Band gap (RPBE): none, so it is a metal. The density of states at the Fermi level, averaged over about 0.1 eV, is 0.70 per eV per atom. Its spin polarisation is 44%, in favour of the minority spin."]}, "run_times": {"this_calculation": ["RPBE single point, 15 runs: from 3 s (2 atoms, 294 k-points, spin-polarised) to 65 s (8 atoms, 1,734 k-points, spin-polarised) on 4 vCPUs (Intel Xeon), summing to 3.4 min.", "RPBE relaxation, 5 runs (spin-polarised): from 29 s (4 atoms, 726 k-points, 5 steps) to 2.7 min (8 atoms, 392 k-points, 5 steps) on 4 vCPUs (Intel Xeon), summing to 5.6 min.", "RPBE relaxation (4 atoms, 3,468 k-points, spin-polarised, 5 steps): 15 s on 16 vCPUs (AMD EPYC).", "RPBE single point with band energies (2 atoms, 6,936 k-points, bands at 603 k-points, spin-polarised): 26 s on 4 vCPUs (Intel Xeon).", "Together these used 42 vCPU-minutes."]}}